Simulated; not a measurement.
{"material": "amorphous SiO₂/largely crystalline HfO₂ with an oxide layer of 50% Be and 50% P", "family": "dipole layers between amorphous silica and largely crystalline hafnia", "design": {"dopant": "Be", "codopant": "P", "share": 50}, "added_cations_1e14_per_cm2": {"Be": 3.63, "P": 3.63}, "method": "Learned potentials made this structure. NEP89 quenched the two films, and PET-MAD relaxed them, and then, with every mass set to 25 u, melted the middle of the stack at 5000 K, held it at 3200 K for 4.5 ps, cooled it to 1400 K in 9 ps and then to 100 K, and relaxed it. r²SCAN at 500 eV (PAW, Γ point, dipole correction) then relaxed it for up to 12 steps, towards 0.12 eV/Å. Atoms tagged 0 stayed where the potentials put them, and those tagged 2 moved as one body. The undoped stacks' and crystalline oxides' values were calculated beforehand in the DFT code, with the same PAW files. A threshold shift is the vacuum step of a blank, which is the same stack with a layer of HfO₂, less this stack's. In trials with P alone, no chain of bonds joined the silica to the hafnia in 3 of 16 cells. The shift of such a cell is that of two separate faces with the oxide between them, and not of a bonded gate stack.", "check_against_measurements": "This method missed its check: for six elements, differences between mean shifts were 0.32 V off, where 0.25 was allowed and predicting no change gives 0.44. That supports a large change's direction, and not its size. The other quantities are unchecked. No measured shift was compared for Be. No measured shift was compared for P.", "limits": "There is no silicon channel, gate metal or fixed charge, and the layer was put at the interface by hand. The potentials have no explicit long-range electrostatics. PET-MAD's energies favour large dipoles more than r²SCAN's do, so it probably exaggerates differences between layers. The slab's free faces can set its gap. The melt's height is fixed by an assumed volume for each oxide, which the added thickness mostly repeats.", "note": "This is one small glass. Its step scatters from glass to glass by 0.6 to 1.2 V, depending on the layer, so only the mean of many is a prediction. A state's shares are as the DFT code divides it among the atoms, and another division would give other shares.", "zero_of_the_shifts": "The blank only adds HfO₂ to HfO₂, which should shift nothing, yet its vacuum step lies 0.26 ± 0.05 V from that of the stack with no layer, for an unknown cause. So the zero of these shifts is unsure by about that much, and those from the blank were mostly more negative than the measured ones. This layer's mean shift is negative from the blank and positive from the stack with no layer, so the calculation doesn't show which way it moves a threshold.", "threshold_shift_of_all_cells_V": {"mean": -0.254, "standard_error": 0.106, "cells": 126, "mean_from_the_stack_with_no_layer": 0.026}, "r2SCAN": {"vacuum_step_hafnia_less_silica_eV": -1.643, "slab_gap_eV": 3.341, "highest_filled_state_shares": {"Si": 0.02, "O": 0.95, "Hf": 0.02, "P": 0.0, "Be": 0.0}, "lowest_empty_state_shares": {"Si": 0.0, "O": 0.39, "Hf": 0.61, "P": 0.0, "Be": 0.0}, "threshold_shift_V": 0.135, "largest_force_left_eV_per_angstrom": 0.119, "dopants": {"Be": {"effective_coordination_number": 3.21, "oxygen_bond_angstrom": 1.573, "share_of_its_oxygens_on_Si": 0.46, "share_of_its_oxygens_on_Hf": 0.31}, "P": {"effective_coordination_number": 3.94, "oxygen_bond_angstrom": 1.537, "share_of_its_oxygens_on_Si": 0.27, "share_of_its_oxygens_on_Hf": 0.4}}, "Si_O_Si_bridges": 42, "oxygens_on_one_Si": 12, "O_O_bonds": 0}, "structure_from_the_learned_potentials": {"cell_angstrom": [10.5, 10.5, 29.0], "elements": "Si O O O O O O Si O Si O O Si O Si Si O O O O O O O Si O Si Si Si O Si O O Si O Si O O O Si Si O O O O O O Si Si O O O O O O Si Si O O O O O Si Si O O O O Si O Si O Si O Hf Hf O Hf Hf Hf O O Hf Hf O O Hf Hf O Hf O O O O O O O Hf O Hf Hf O O O Hf O O O O O O Hf O O Hf O O O Hf O O O Hf O O O Hf O Hf O O O O O O O Hf Hf O Hf Hf O O O O O O O P O O O O O P P O Be P O Be Be Be O O O O", "tags": "0001010101010001011001101010100111000001011010011110001100101100101111101222212122212212112121222111122122112211111112222221122111212121122121111111111111111111111111", "positions_angstrom": [[4.192, 7.309, 6.282], [10.113, 2.678, 6.958], [5.676, 0.878, 5.16], [4.941, 2.196, 12.246], [7.445, 2.252, 6.665], [5.362, 4.114, 14.016], [2.158, 2.069, 6.436], [6.208, 8.082, 11.767], [2.629, 6.923, 6.054], [9.461, 9.94, 14.694], [1.363, 6.406, 8.382], [4.065, 6.189, 9.677], [7.486, 5.762, 8.616], [6.693, 7.176, 8.503], [5.198, 10.013, 5.979], [9.429, 1.463, 10.293], [8.448, 8.192, 6.415], [7.673, 5.175, 10.129], [7.785, 4.685, 13.076], [10.499, 6.681, 6.015], [5.989, 3.708, 5.292], [2.653, 2.274, 11.102], [9.398, 6.122, 11.833], [3.377, 1.341, 7.232], [7.639, 8.576, 11.245], [1.363, 6.176, 6.755], [8.84, 9.111, 10.323], [5.959, 2.256, 6.042], [7.233, 2.103, 13.49], [1.162, 3.162, 7.118], [6.44, 9.789, 7.0], [5.079, 1.639, 14.806], [2.431, 6.72, 9.65], [9.162, 0.036, 10.945], [8.837, 1.728, 7.262], [5.156, 6.067, 5.922], [8.263, 9.516, 8.818], [6.666, 4.734, 7.662], [5.213, 7.354, 9.12], [8.646, 4.463, 14.506], [4.788, 8.552, 5.376], [3.884, 10.461, 11.119], [6.488, 6.474, 11.919], [4.737, 2.256, 7.142], [9.055, 2.425, 11.562], [1.644, 3.34, 8.674], [6.424, 5.077, 6.068], [8.82, 2.066, 13.15], [9.542, 3.177, 14.096], [1.122, 7.133, 12.913], [9.385, 0.64, 13.626], [8.926, 6.031, 7.933], [8.643, 1.626, 8.87], [3.774, 10.405, 6.648], [3.652, 1.271, 11.922], [7.876, 5.603, 11.729], [4.245, 7.67, 7.879], [7.83, 5.786, 5.567], [5.247, 8.39, 10.377], [1.404, 4.589, 6.431], [10.152, 8.158, 10.576], [0.262, 6.917, 11.499], [8.938, 6.659, 6.422], [8.978, 0.225, 6.65], [9.669, 8.466, 14.068], [2.813, 1.052, 8.729], [1.392, 6.048, 10.73], [1.937, 2.063, 9.662], [0.491, 1.468, 9.962], [5.723, 2.595, 13.594], [7.622, 4.046, 15.814], [8.029, 9.513, 7.208], [0.072, 8.13, 16.918], [9.504, 1.593, 23.414], [4.256, 9.426, 22.312], [0.758, 7.987, 23.837], [6.005, 1.591, 23.414], [0.624, 3.315, 18.555], [9.504, 6.842, 23.412], [4.265, 9.58, 20.034], [2.506, 8.31, 22.02], [7.754, 9.429, 22.316], [2.506, 6.839, 23.41], [4.236, 4.46, 20.131], [0.752, 5.547, 23.779], [0.755, 4.176, 22.311], [9.572, 6.13, 19.821], [7.75, 5.549, 23.786], [2.34, 0.595, 19.604], [0.746, 9.811, 20.272], [7.756, 2.741, 23.84], [7.208, 6.749, 16.43], [6.006, 3.062, 22.024], [3.85, 8.62, 17.536], [7.756, 7.991, 23.84], [4.255, 7.988, 23.838], [7.754, 4.179, 22.314], [2.54, 2.356, 18.267], [5.957, 5.285, 15.971], [5.866, 0.471, 19.584], [7.703, 10.242, 20.088], [2.505, 3.059, 22.019], [4.253, 2.738, 23.838], [2.263, 4.211, 16.097], [7.75, 0.3, 23.788], [9.493, 0.34, 21.829], [1.627, 10.085, 17.84], [5.16, 6.473, 14.608], [0.758, 2.738, 23.838], [2.501, 0.335, 21.828], [2.394, 5.937, 19.751], [4.258, 6.97, 19.542], [5.484, 10.44, 17.608], [4.384, 3.221, 18.582], [0.772, 1.776, 19.944], [2.174, 4.944, 18.058], [5.292, 8.979, 15.506], [0.756, 9.426, 22.312], [9.504, 8.314, 22.024], [6.0, 0.339, 21.828], [0.752, 0.297, 23.781], [4.255, 4.177, 22.311], [2.502, 5.585, 21.827], [6.294, 2.304, 18.641], [6.124, 4.915, 18.115], [6.006, 6.84, 23.413], [5.999, 5.588, 21.826], [6.131, 6.002, 19.802], [9.193, 2.277, 18.697], [0.804, 7.075, 19.692], [4.256, 0.297, 23.784], [0.586, 3.406, 16.595], [6.006, 8.312, 22.025], [4.199, 1.594, 19.904], [9.493, 5.589, 21.827], [7.863, 3.668, 18.231], [9.616, 0.486, 19.754], [9.505, 3.064, 22.024], [2.505, 1.59, 23.411], [8.907, 7.563, 15.761], [4.255, 5.546, 23.783], [9.502, 4.906, 18.26], [7.667, 4.433, 20.146], [0.768, 4.538, 20.232], [3.516, 0.158, 15.986], [2.579, 8.273, 10.044], [3.096, 7.94, 14.2], [3.58, 1.248, 14.864], [4.28, 4.11, 16.662], [3.142, 0.751, 13.466], [5.43, 8.631, 12.986], [1.965, 5.751, 14.861], [2.7, 2.412, 15.193], [2.41, 6.695, 13.686], [0.341, 9.643, 17.134], [8.282, 9.542, 15.723], [4.726, 5.479, 13.508], [4.614, 9.606, 16.657], [7.775, 7.063, 19.723], [4.116, 8.41, 19.04], [3.682, 9.114, 10.577], [4.762, 8.037, 14.295], [0.277, 10.335, 15.724], [9.395, 5.797, 14.908], [3.368, 5.825, 12.837], [9.656, 10.129, 17.983]]}, "structure_after_r2SCAN": {"cell_angstrom": [10.5, 10.5, 29.0], "elements": "Si O O O O O O Si O Si O O Si O Si Si O O O O O O O Si O Si Si Si O Si O O Si O Si O O O Si Si O O O O O O Si Si O O O O O O Si Si O O O O O Si Si O O O O Si O Si O Si O Hf Hf O Hf Hf Hf O O Hf Hf O O Hf Hf O Hf O O O O O O O Hf O Hf Hf O O O Hf O O O O O O Hf O O Hf O O O Hf O O O Hf O O O Hf O Hf O O O O O O O Hf Hf O Hf Hf O O O O O O O P O O O O O P P O Be P O Be Be Be O O O O", "tags": "0001010101010001011001101010100111000001011010011110001100101100101111101222212122212212112121222111122122112211111112222221122111212121122121111111111111111111111111", "positions_angstrom": [[4.192, 7.309, 6.282], [10.113, 2.678, 6.958], [5.676, 0.878, 5.16], [4.921, 2.421, 12.041], [7.445, 2.252, 6.665], [5.303, 4.598, 13.642], [2.158, 2.069, 6.436], [6.197, 8.305, 11.656], [2.629, 6.923, 6.054], [9.354, 10.245, 14.545], [1.363, 6.406, 8.382], [4.077, 6.217, 9.697], [7.486, 5.762, 8.616], [6.693, 7.176, 8.503], [5.198, 10.013, 5.979], [9.41, 1.522, 10.297], [8.448, 8.192, 6.415], [7.617, 5.315, 10.18], [7.77, 5.108, 13.122], [10.499, 6.681, 6.015], [5.989, 3.708, 5.292], [2.596, 2.399, 11.033], [9.389, 6.37, 11.766], [3.377, 1.341, 7.232], [7.706, 8.469, 11.142], [1.363, 6.176, 6.755], [8.861, 9.203, 10.29], [5.959, 2.256, 6.042], [7.137, 2.542, 13.317], [1.162, 3.162, 7.118], [6.44, 9.789, 7.0], [4.928, 2.247, 14.639], [2.44, 6.762, 9.643], [9.012, 0.131, 10.977], [8.837, 1.728, 7.262], [5.156, 6.067, 5.922], [8.263, 9.516, 8.818], [6.666, 4.734, 7.662], [5.213, 7.354, 9.12], [8.674, 4.81, 14.491], [4.788, 8.552, 5.376], [3.829, 10.575, 11.09], [6.305, 6.653, 11.908], [4.737, 2.256, 7.142], [9.06, 2.619, 11.454], [1.644, 3.34, 8.674], [6.424, 5.077, 6.068], [8.724, 2.393, 13.048], [9.465, 3.48, 14.001], [1.162, 7.605, 12.698], [9.187, 0.937, 13.5], [8.926, 6.031, 7.933], [8.643, 1.626, 8.87], [3.774, 10.405, 6.648], [3.647, 1.442, 11.815], [7.842, 5.9, 11.717], [4.245, 7.67, 7.879], [7.83, 5.786, 5.567], [5.242, 8.523, 10.274], [1.404, 4.589, 6.431], [10.22, 8.338, 10.441], [0.278, 7.123, 11.4], [8.938, 6.659, 6.422], [8.978, 0.225, 6.65], [9.628, 8.764, 13.957], [2.813, 1.052, 8.729], [1.367, 6.135, 10.726], [1.896, 2.055, 9.632], [0.474, 1.4, 9.953], [5.629, 3.045, 13.346], [7.539, 4.469, 15.721], [8.029, 9.513, 7.208], [-0.082, 8.708, 16.935], [9.229, 2.525, 23.117], [3.981, 10.358, 22.016], [0.482, 8.919, 23.541], [5.73, 2.523, 23.118], [0.38, 4.136, 18.272], [9.229, 7.774, 23.116], [3.967, 10.436, 19.746], [2.231, 9.242, 21.724], [7.479, 10.361, 22.02], [2.23, 7.771, 23.113], [3.955, 5.299, 19.864], [0.477, 6.478, 23.483], [0.48, 5.108, 22.015], [9.336, 6.994, 19.513], [7.475, 6.481, 23.49], [2.104, 1.412, 19.3], [0.476, 10.673, 19.991], [7.481, 3.673, 23.543], [7.16, 7.106, 16.139], [5.73, 3.994, 21.728], [3.747, 9.253, 17.3], [7.481, 8.922, 23.544], [3.979, 8.919, 23.542], [7.479, 5.111, 22.018], [2.312, 3.148, 17.935], [5.81, 5.742, 15.636], [5.637, 1.293, 19.297], [7.457, 11.051, 19.829], [2.23, 3.991, 21.723], [3.978, 3.67, 23.542], [2.116, 4.737, 15.844], [7.475, 1.232, 23.492], [9.218, 1.272, 21.532], [1.501, 10.708, 17.641], [5.136, 6.997, 14.344], [0.482, 3.67, 23.541], [2.226, 1.267, 21.531], [2.16, 6.748, 19.44], [4.007, 7.797, 19.365], [5.391, 11.081, 17.378], [4.159, 4.032, 18.337], [0.532, 2.599, 19.614], [2.019, 5.684, 17.752], [5.187, 9.616, 15.28], [0.481, 10.358, 22.015], [9.229, 9.246, 21.728], [5.725, 1.271, 21.532], [0.477, 1.229, 23.485], [3.98, 5.109, 22.015], [2.227, 6.517, 21.53], [6.078, 3.095, 18.405], [5.798, 5.657, 17.838], [5.73, 7.771, 23.117], [5.724, 6.52, 21.53], [5.891, 6.836, 19.483], [8.939, 3.105, 18.444], [0.585, 7.906, 19.457], [3.98, 1.228, 23.488], [0.355, 4.098, 16.321], [5.731, 9.244, 21.728], [3.956, 2.416, 19.6], [9.218, 6.521, 21.531], [7.63, 4.475, 17.962], [9.357, 1.313, 19.444], [9.23, 3.995, 21.728], [2.23, 2.522, 23.115], [8.906, 7.897, 15.67], [3.98, 6.477, 23.486], [9.278, 5.742, 17.962], [7.413, 5.323, 19.867], [0.508, 5.396, 19.932], [3.394, 0.783, 15.86], [2.591, 8.33, 9.976], [3.115, 8.499, 13.941], [3.448, 1.8, 14.685], [4.131, 4.634, 16.331], [3.097, 1.099, 13.365], [5.569, 9.082, 12.829], [2.085, 6.244, 14.56], [2.487, 2.924, 14.902], [2.498, 7.225, 13.418], [0.204, 10.234, 16.971], [8.202, 9.838, 15.592], [4.917, 6.08, 13.053], [4.516, 10.238, 16.439], [7.523, 7.904, 19.348], [3.87, 9.211, 18.828], [3.66, 9.242, 10.476], [4.765, 8.587, 14.099], [0.191, 10.738, 15.492], [9.484, 6.112, 14.877], [3.472, 6.465, 12.501], [9.533, 10.921, 17.696]]}, "run_times": ["melt and quench of 2 cells with the learned potential PET-MAD, 64 runs (166 atoms): 2,256 to 5,092 s each on 4 vCPUs (AMD EPYC, Intel Xeon).", "r²SCAN relaxation, 126 runs (166 atoms): 120 to 810 s each on 16 vCPUs (AMD EPYC, Intel Xeon).", "HSE06 single point, 4 runs (166 atoms): 592 to 668 s each on 16 vCPUs (AMD EPYC, Intel Xeon)."]}